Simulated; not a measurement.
{"formula": "MgO", "space_group": "Fm-3m", "property": "relaxed structure and ground state", "method": {"name": "LAK", "program": "VASP 6.6.1", "in_general": "The crystal is relaxed with density functional theory in VASP, a plane-wave PAW code, using LAK, a meta-GGA functional, with spin. DFT starts from a learned potential's guess (PET-MAD or PET-OMat) where that lies near the starting structure, and from the starting structure too where the guess goes far. A few collinear magnetic orders are tried wherever a moment survives, and the relaxation keeps the starting symmetry unless such an order lowers it. All this is at 0 K, for perfectly ordered crystals, without zero-point energy, spin–orbit coupling, a Hubbard U or long-range dispersion forces. VASP gives the energies, forces and stresses, and our own optimiser moves the atoms and the cell, with the stress corrected for the finite cutoff."}, "values": {"volume_Å3_per_atom": 9.27, "density_g_per_cm3": 3.61, "formation_energy_eV_per_atom": -2.965, "band_gap_eV": 5.94, "least_direct_gap_eV": 5.94, "magnetic_order": "none"}, "structure": {"cell": {"a": 4.202}, "sites": [["Mg", "4a", 0, 0, 0], ["O", "4b", 0.5, 0.5, 0.5]], "relaxed_in": "LAK", "starting_structure": "a measured one from the Crystallography Open Database", "before_relaxation": {"space_group": "Fm-3m", "cell": {"a": 4.212}, "sites": [["Mg", "4a", 0, 0, 0], ["O", "4b", 0.5, 0.5, 0.5]]}}, "measured": ["Measured at 298 K: a = 4.212 Å (Fiquet et al., Physics and Chemistry of Minerals, 1999; COD 9006768). The relaxed volume is 0.7% smaller."], "notes_on_the_results": {"notes": ["Relaxed MgO: space group Fm-3m, 2 atoms in the primitive cell, 9.27 Å³ per atom, 3.61 g/cm³", "Neighbours: Mg has 6 O at 2.10 Å [MgO₆ octahedron]. O has 6 Mg at 2.10 Å. The shortest Mg–Mg distance is 2.97 Å.", "Formation energy: −2.965 eV per atom, from hcp Mg (space group P6_3/mmc) and O₂ molecules.", "Magnetism: no moments survive from a start with parallel spins.", "Band gap (LAK): 5.94 eV, direct, at Γ."]}, "run_times": {"this_calculation": ["VASP, LAK single point, 2 runs (2 atoms): 15 s (6×6×6 k-mesh, spin-polarised, light settings) and 15 s (10×10×10 k-mesh) on 4 vCPUs (AMD EPYC).", "The learned potential PET-OMat, finite-difference Hessian to precondition DFT's relaxation (2 atoms): 10 s on 4 vCPUs (AMD EPYC).", "VASP, LAK relaxation (2 atoms, 6×6×6 k-mesh, 3 steps): 28 s on 4 vCPUs (AMD EPYC).", "VASP, LAK single point with band energies (2 atoms, 8×8×8 k-mesh, bands at 110 k-points): 35 s on 4 vCPUs (AMD EPYC).", "Together these used 6.9 vCPU-minutes."]}}